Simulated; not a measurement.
{"formula": "K2Mg2SbAs", "space_group": "P4mm", "property": "spin–orbit splittings at the band edges", "method": {"name": "r²SCAN with spin–orbit coupling", "program": "dft", "known_error": "In our tests on 11 semiconductors with no atom heavier than tellurium, r²SCAN's split-off energies were typically 5% under the measured ones (in Carrier and Wei, arXiv:cond-mat/0403409), while its gaps are usually too narrow, and its spin splittings have had only one test against measurement (Sakano et al., arXiv:1205.3005)."}, "notes": ["The bands, and so the gap, were made self-consistent with spin–orbit coupling, with no atom moved.", "The remaining notes are on the crystal's structure and ground state.", "The gap in r²SCAN+rVV10 is typically 20 to 30% too narrow, by our tests.", "With spin–orbit coupling a gap in r²SCAN+rVV10 is usually too narrow, so it needn't be nearer the real one than the gap without."], "structure": {"cell": {"a": 4.663, "c": 7.961}, "sites": [["K", "1a", 0, 0, 0], ["K", "1b", 0.5, 0.5, 0.2871], ["Mg", "2c", 0.5, 0, 0.6594], ["Sb", "1a", 0, 0, 0.4486], ["As", "1b", 0.5, 0.5, 0.8415]], "relaxed_in": "r²SCAN+rVV10", "starting_structure": "a calculated one from the Open Quantum Materials Database"}, "values": {"r²SCAN_gap_without_the_coupling_eV": 1.65, "r²SCAN_gap_with_the_coupling_eV": 1.49, "valence_top_at": "Z", "conduction_bottom_at": "Γ", "valence_spin_splitting_meV": 0, "valence_spin_splitting_coefficient_α_eV_Å": "under 0.05", "conduction_spin_splitting_meV": 0, "conduction_spin_splitting_coefficient_α_eV_Å": 0.16}, "ground_state": {"method": "r²SCAN+rVV10", "program": "dft", "energy_above_hull_meV_per_atom": 15, "magnetic_order": "none"}, "notes_on_the_results": {"notes": ["Without the coupling, neither edge is a threefold level that lies clear of the other bands, so no split-off energy is given.", "Spins at the valence edge: the band's two branches lie within 1 meV of each other. Near Z they have no splitting that is linear in k, or one with a coefficient under 0.05 eV Å.", "Spins at the conduction edge: the band's two branches lie within 1 meV of each other. Near Γ they part by 2αk, with a linear coefficient α of 0.16 eV Å across [0 0 1] and next to nothing along it. The spins circle round the point at right angles to k, in Rashba's pattern. Their component along any one axis makes up at most 50% of their squared length, with each direction of k weighted by its splitting squared. Rashba's pattern makes up 100% of the spins' squared length, with the same weights."]}, "run_times": {"this_property": ["r²SCAN single point, 2 runs (6 atoms): 7 s (75 k-points) and 12 s (216 k-points) on 4 vCPUs (Intel Xeon).", "r²SCAN single point with band energies, 2 runs (6 atoms, 75 k-points): 8 s (bands at 12 k-points) and 9 s (bands at 59 k-points) on 4 vCPUs.", "r²SCAN+SOC single point with band energies (6 atoms, 75 k-points, with a search for the band edges over many further k-points): 15 s on 16 vCPUs (Intel Xeon).", "Together these used 6.4 vCPU-minutes."]}}